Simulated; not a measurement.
{"formula": "Nb5GaSn2", "space_group": "I4/mcm", "property": "dilute substitutional solute", "of": {"solute": "Y"}, "method": {"name": "r²SCAN supercell, relaxed in a fixed cell and corrected for its strain", "program": "dft", "known_error": "In pure non-magnetic metals, plain r²SCAN missed 22 measured heats of solution by 0.13 eV on average and up to 0.5, 32 changes of volume by 0.6 Å³ and up to 3.8, with transition metals' the worst, and 18 bindings with a vacancy by 0.07 eV and up to 0.2, and all three heats at saturation were 0.3 to 0.7 eV too high; no compound was checked."}, "notes": ["One atom of Y took the place of one of Nb or Sn or Ga in a supercell of 48 atoms that repeats every 10.7 Å, and the atoms were relaxed in the fixed cell. Each of four unlike sites was calculated.", "An element's sites are numbered in the order in which the structure lists them.", "The values leave out spin–orbit coupling."], "caution": "Some of these results are doubtful; see the notes after them.", "structure": {"cell": {"a": 10.676, "c": 5.154}, "sites": [["Nb", "4b", 0, 0.5, 0.25], ["Nb", "16k", 0.0711, 0.217, 0], ["Ga", "4a", 0, 0, 0.25], ["Sn", "8h", 0.1685, 0.6685, 0]], "relaxed_in": "r²SCAN", "starting_structure": "a measured one from the Crystallography Open Database"}, "values": {"replaces": "Nb", "site": ["Nb", "16k", 0.0711, 0.217, 0], "heat_of_solution_from_its_element_eV": -0.16, "chemical_potential_of_the_replaced_atom_for_that_heat_from_its_element_eV": -0.39, "heat_of_solution_at_saturation_eV": 1.58, "change_of_volume_Å3_per_solute_atom": 10.6}, "ground_state": {"method": "r²SCAN", "program": "dft", "energy_above_hull_meV_per_atom": 0, "magnetic_order": "none"}, "notes_on_the_results": {"notes": ["Its heat of solution on Nb2 is −0.16 eV, counted from hcp Y (space group P6_3/mmc, ferromagnetic in r²SCAN, unlike the real metal; the moments lower that metal by about 40 meV per Y atom), so dissolving it gives off heat. That is for the growth of the host that favours the solute most, with a chemical potential, counted from the element at 0 K, of −0.39 eV for Nb, in equilibrium with elemental Sn and solid Nb₃Ga₂ from the Materials Project. The heat would be 0.48 eV on Nb1, 2.37 eV on Sn and 3.57 eV on Ga, in the growth that favours each. So those differences needn't be site preferences. The Y prefers the site of Nb2 to that of Sn by 2.88 eV where the host is grown poorest in Nb, the site of Nb2 to that of Sn by 2.33 eV where it is poorest in Sn, and the site of Nb2 to that of Sn by 2.71 eV where it is poorest in Ga. At saturation the heat on Nb2 is 1.58 eV, with chemical potentials, counted from the elements at 0 K, of −1.54 eV for Y and −0.18 eV for Nb, in equilibrium with solid Nb₃Sn from the Materials Project, solid Nb₃Ga₂ from the Materials Project and solid YNb₆Sn₅ (structure by analogy). That heat depends on how stable solid YNb₆Sn₅ really is, for which only a predicted structure was used. The higher the heat at saturation, the less dissolves.", "With the Y on Nb2, relaxing moves the nearest atoms: 2 Ga by 0.04 Å outwards; 4 Sn by between 0.01 Å inwards and 0.13 Å outwards; 3 Nb by 0.12 Å outwards on average. The Y ends 0.09 Å off the site, and as nearest neighbours has 2 Ga at 2.85 Å, 4 Sn at 2.88 to 3.06 Å and 5 Nb at 3.17 to 3.38 Å. By the cell's stress and the host's bulk modulus, each atom of Y would swell the crystal by 10.6 Å³, or 58% of a mean atom's volume. For the fixed cell's strain, 0.04 eV has been taken off its energy there. This state has no moments, and no run started with one on the solute.", "On Nb1 the Y would change the volume by +8.7 Å³, and has 2 Nb at 2.64 Å and 4 Sn at 2.90 Å. On Sn it would change the volume by +7.1 Å³, and has 10 Nb at 2.83 to 3.12 Å and 2 Sn at 3.35 Å. On Ga it would change the volume by +15.9 Å³, ends 0.54 Å off the site, and has 2 Ga at 2.72 Å and 8 Nb at 2.81 to 3.10 Å.", "No site between the atoms was calculated. Each cell was relaxed again after the Y had been pushed 0.3 Å off its place, so that no symmetry could hold it. That lowered the cell's energy by 0.10 eV for the lone Y on Ga, and the results above are for that form. A lower form may still have been missed. Zero-point motion and the entropy of vibrations are left out."]}, "run_times": {"this_property": ["Choice of a supercell: 3 s on 16 vCPUs (AMD EPYC).", "r²SCAN single point, 14 runs: from 16 s (48 atoms, 16 k-points, spin-polarised) to 4.5 min (48 atoms, 200 k-points) on 16 vCPUs, summing to 25 min.", "r²SCAN relaxation in a fixed cell, 13 runs (48 atoms, 16 k-points): from 19 s (4 steps) to 1.9 min (6 steps) on 16 vCPUs, summing to 9.1 min.", "Together these used 9.1 vCPU-hours.", "Its runs, timed or not, include those on the perfect crystal, but not any shared ones behind its elements' energies and its competing phases."]}}